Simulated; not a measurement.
{"property": "binding energies and charge levels of a defect pair", "host": "α-Al₂O₃", "formula": "Al2O3", "space_group": "R-3c", "defect": "Hf on a site of Al next to Mg on a site of Al", "symbol": "Hf_Al–Mg_Al", "method": "The defects' values and the gaps are calculated by DFT, and not measured. The main ones are the hybrid HSE06's, with PBE0's and r²SCAN's beside them where those were obtained. The program is the DFT code, a plane-wave PAW code, at 420 eV, with one mean-value k-point in each supercell. In every functional the cell is held at r²SCAN's lattice, and the host's sites and the distances between them are r²SCAN's. At each charge r²SCAN relaxed many starts in the small cell (sites, bonds made or broken, spins and random moves), and the best of those in the main cell. HSE06 then relaxed the best few at the charges that might be stable, with further starts where a carrier might settle on one atom. PBE0, whose gap is wider, relaxed HSE06's lowest states again. Charged cells have Kumagai and Oba's correction (Phys. Rev. B 89, 195205), by our own code, with the static permittivity. Band edges are the perfect crystal's in the same functional, a hybrid's from a coarse mesh plus r²SCAN's change to a fine one, and they aren't shifted to the measured gap. As a check of the size, r²SCAN's lowest structures were relaxed again in the large cell. There is no spin–orbit coupling, dispersion term or vibrational energy. Each run's spin is collinear and fixed. Open shells with no net spin were tried only on dangling bonds in a covalent crystal, or where some moments had turned over by themselves. Holes on separate anions were mostly tried only with parallel spins, so their net spin is undecided.", "known_error": "Against 60 measured levels of pairs, most of them in Si and none a deep one in an oxide, this method's HSE06 missed by 0.09 eV on average and by at most 0.42, so close levels or spins may be in the wrong order, and 14 of the 60 came out metastable or at or beyond a band's edge. Against 18 measured binding energies HSE06 missed by 0.21 eV on average and by at most 0.74, nearly always binding too strongly. Other functionals' values weren't checked against measurements. Levels in wide-gap oxides and nitrides are probably less sure, since they move with the share of exact exchange. The large cell moved about 95% of r²SCAN's levels and bindings by 0.09 eV or less, though it tends to move a layered host's further. Searching 61 defects again, with three times the random moves, found a lower state in HSE06 for 5 of them, by 0.2 to 0.5 eV, and at 7 of 183 stable charges.", "definitions": "The two parts are nearest neighbours of their kinds of site, and an interstitial lies beside its partner or on an atom beside it. A binding energy is the separate parts' energy less the pair's, so it's positive where they attract. At a fixed charge the parts share it in the cheapest way that their counted states allow, which may leave a hole (h⁺) or an electron (e⁻) to the crystal. At a given Fermi level each has its own stable charge, and electrons come and go at that level. A neutral defect is the lowest of its neutral state and its charged ones with their carriers given to the crystal, at the band's edge or self-trapped. Each charge has the lowest sites, shape and spin that were found for it, so a level may join states on unlike sites. Levels are thermodynamic. Stable charges, structures and unlabelled values are HSE06's. A level at or just beyond an edge is of a localised state, and may lie inside the real gap, above all where HSE06's is too narrow. Another functional's values are for the same charges, from its own valence band, and may lie outside its own gap. They're left out where no such state was obtained in it, or its lowest isn't counted. A state isn't counted if a carrier has over 30% of its weight spread on the far half of the atoms, so shallow, hydrogen-like levels are missing, and such a donor or acceptor shows as charged across the gap. Nor is one in which the host breaks down at an extreme charge, by joining its anions with more holes than the parts bring or by further atoms leaving their sites, though most that have a milder charge's shape do count, as do most pairs with v_O at +2. Such states weren't searched in full. A state's energy is its cell's less the perfect cell's, with its electrons exchanged at the valence band's top and no reservoir for its atoms. Its nearest atoms are in Å from its middle. An atom's moment is the spin in its share of the cell, which can be a neighbour's dangling bond's. A small v is a vacancy.", "notes_with_values_in_HSE06_unless_they_name_another_method": ["Some of these results are doubtful; see the notes after them."], "band_gap_eV": {"HSE06": 8.11, "PBE0": 8.86, "r2SCAN": 7.14}, "binding_energies": {"at_fixed_charge": [{"reaction": "Hf_Al(+1) + Mg_Al(0) → Hf_Al–Mg_Al(+1)", "binding_eV": {"HSE06": 0.26, "PBE0": 0.25}}, {"reaction": "Hf_Al(+1) + Mg_Al(-1) → Hf_Al–Mg_Al(0)", "binding_eV": {"HSE06": 0.57, "PBE0": 0.57, "r2SCAN": 0.58, "r2SCAN_in_the_large_cell": 0.59}}, {"reaction": "Hf_Al(0) + Mg_Al(-1) → Hf_Al–Mg_Al(-1)", "binding_eV": {"HSE06": 0.13, "PBE0": 0.13, "r2SCAN": 0.11, "r2SCAN_in_the_large_cell": 0.13}}, {"reaction": "Hf_Al(-1) + Mg_Al(-1) → Hf_Al–Mg_Al(-2)", "binding_eV": {"HSE06": -0.15, "PBE0": -0.15, "r2SCAN": -0.14, "r2SCAN_in_the_large_cell": -0.14}}], "by_fermi_level_in_HSE06": [{"fermi_level": "the valence band's top", "reaction": "Hf_Al(+1) + Mg_Al(+1) + e⁻ → Hf_Al–Mg_Al(+1)", "binding_eV": {"HSE06": -0.03}}, {"fermi_level": "mid-gap", "reaction": "Hf_Al(+1) + Mg_Al(-1) → Hf_Al–Mg_Al(0)", "binding_eV": {"HSE06": 0.57}}, {"fermi_level": "the conduction band's bottom", "reaction": "Hf_Al(-2) + Mg_Al(-1) → Hf_Al–Mg_Al(-2) + e⁻", "binding_eV": {"HSE06": -0.28}}], "between_neutral_defects_in_HSE06": {"binding_eV": {"HSE06": 6.66}, "with_their_carriers_in_the_crystal": []}, "further_apart_in_r2SCAN": {"charge": 0, "about": "Some pairings beyond nearest neighbours, on the nearest pair's kinds of site, each relaxed once at its spin, with no search. A negative energy means that it's bound more strongly.", "pairings": [{"sites_apart_Å": 3.85, "energy_above_the_nearest_pair_eV": {"r2SCAN": 0.18}}]}}, "stable_charges_in_HSE06": [1, 0, -1, -2], "charge_transition_levels": [{"transition": "(+1/0)", "above_valence_band_eV": {"HSE06": 0.37, "PBE0": 0.74}, "below_conduction_band_in_HSE06_eV": 7.74}, {"transition": "(0/-1)", "above_valence_band_eV": {"HSE06": 7.22, "PBE0": 7.61, "r2SCAN": 6.42, "r2SCAN_in_the_large_cell": 6.4}, "below_conduction_band_in_HSE06_eV": 0.89}, {"transition": "(-1/-2)", "above_valence_band_eV": {"HSE06": 7.71, "PBE0": 8.09, "r2SCAN": 6.99, "r2SCAN_in_the_large_cell": 6.99}, "below_conduction_band_in_HSE06_eV": 0.4}], "parts_alone": {"Hf_Al": {"stable_charges_in_HSE06": [1, 0, -1, -2], "charge_transition_levels": [{"transition": "(+1/0)", "above_valence_band_eV": {"HSE06": 6.77, "PBE0": 7.17, "r2SCAN": 5.95, "r2SCAN_in_the_large_cell": 5.94}, "below_conduction_band_in_HSE06_eV": 1.33}, {"transition": "(0/-1)", "above_valence_band_eV": {"HSE06": 7.43, "PBE0": 7.82, "r2SCAN": 6.73, "r2SCAN_in_the_large_cell": 6.71}, "below_conduction_band_in_HSE06_eV": 0.67}, {"transition": "(-1/-2)", "above_valence_band_eV": {"HSE06": 7.98, "PBE0": 8.37, "r2SCAN": 7.19, "r2SCAN_in_the_large_cell": 7.16}, "below_conduction_band_in_HSE06_eV": 0.13}]}, "Mg_Al": {"stable_charges_in_HSE06": [1, 0, -1], "charge_transition_levels": [{"transition": "(+1/0)", "above_valence_band_eV": {"HSE06": 0.28, "PBE0": 0.66}, "below_conduction_band_in_HSE06_eV": 7.82}, {"transition": "(0/-1)", "above_valence_band_eV": {"HSE06": 0.69, "PBE0": 1.06, "r2SCAN": 0.21, "r2SCAN_in_the_large_cell": 0.2}, "below_conduction_band_in_HSE06_eV": 7.42}]}}, "states": [{"method": "HSE06", "charge": 2, "stable_for_fermi_levels_eV": null, "net_spin_μB": 2, "structure": "One Hf lies on a 6-fold site of Al, with 6 O at 1.98 to 2.14 Å. One Mg lies on a 6-fold site of Al, with 6 O at 1.92 to 2.30 Å. Those two atoms are 2.83 Å apart. Its largest moments, in μB, are 0.66 on O, 0.53 on O and 0.38 on O.", "energy_eV": {"HSE06": -16568.984}, "of_which_Kumagai_Oba_correction_eV": 1.044}, {"method": "HSE06", "charge": 1, "stable_for_fermi_levels_eV": [0.0, 0.37], "net_spin_μB": 1, "structure": "One Hf lies on a 6-fold site of Al, with 6 O at 1.98 to 2.15 Å. One Mg lies on a 6-fold site of Al, with 6 O at 1.89 to 2.36 Å. Those two atoms are 2.85 Å apart. Its largest moments, in μB, are 0.61 on O and 0.29 on O.", "energy_eV": {"HSE06": -16569.12}, "of_which_Kumagai_Oba_correction_eV": 0.385, "nearest_atoms": ["Hf -0.01 -1.38 0.38", "Mg 0.01 1.38 -0.38", "O 0.98 2.84 -1.07", "O -1.78 1.48 -1.07", "O 0.77 -0.22 -1.16", "O -0.84 0.23 1.19", "O 1.81 -1.51 1.15", "O -0.99 -2.92 1.14", "O 1.44 1.37 1.16", "O -1.52 -1.44 -1.10", "O 0.78 -2.73 -1.09", "O -0.87 2.77 1.31", "O -1.48 4.04 3.22"], "next_state_found": {"method": "HSE06", "higher_by_eV": {"HSE06": 0.13}, "net_spin_μB": 1, "structure": "One Hf lies on a 6-fold site of Al, with 6 O at 1.98 to 2.13 Å. One Mg lies on a 6-fold site of Al, with 6 O at 1.91 to 2.31 Å. Those two atoms are 3.48 Å apart. Its largest moments, in μB, are 0.69 on O."}}, {"method": "HSE06", "charge": 0, "stable_for_fermi_levels_eV": [0.37, 7.22], "net_spin_μB": 0, "structure": "One Hf lies on a 6-fold site of Al, with 6 O at 1.95 to 2.15 Å. One Mg lies on a 6-fold site of Al, with 6 O at 1.90 to 2.14 Å. Those two atoms are 2.88 Å apart.", "energy_eV": {"HSE06": -16568.751}, "of_which_Kumagai_Oba_correction_eV": 0, "nearest_atoms": ["Hf 0.01 -1.40 0.34", "Mg -0.01 1.40 -0.34", "O 1.01 2.79 -1.13", "O -1.78 1.42 -1.12", "O -0.84 0.14 1.18", "O 1.82 -1.56 1.12", "O -0.99 -2.95 1.11", "O 0.76 -0.23 -1.19", "O -0.76 2.63 1.14", "O 1.49 1.29 1.13", "O -1.51 -1.49 -1.13", "O 0.79 -2.77 -1.13"], "next_state_found": {"method": "HSE06", "higher_by_eV": {"HSE06": 0.13}, "net_spin_μB": 0, "structure": "One Mg lies on a 6-fold site of Al, with 6 O at 1.93 to 2.12 Å. One Hf lies on a 6-fold site of Al, with 6 O at 1.94 to 2.14 Å. Those two atoms are 3.49 Å apart."}}, {"method": "HSE06", "charge": -1, "stable_for_fermi_levels_eV": [7.22, 7.71], "net_spin_μB": 1, "structure": "One Hf lies on a 6-fold site of Al, with 6 O at 2.05 to 2.14 Å. One Mg lies on a 6-fold site of Al, with 6 O at 1.96 to 2.13 Å. Those two atoms are 2.78 Å apart. Its largest moments, in μB, are 0.61 on Hf.", "energy_eV": {"HSE06": -16561.53}, "of_which_Kumagai_Oba_correction_eV": -0.052, "nearest_atoms": ["Hf 0.00 0.00 1.39", "Mg 0.00 0.00 -1.39", "O -0.76 -1.60 -2.22", "O 1.77 0.14 -2.22", "O -1.00 1.46 -2.22", "O -1.05 -1.57 2.17", "O 1.89 -0.12 2.17", "O -0.84 1.70 2.17", "O 0.78 1.42 -0.01", "O -1.62 -0.03 -0.01", "O 0.84 -1.39 -0.01"], "next_state_found": {"method": "HSE06", "higher_by_eV": {"HSE06": 0.05}, "net_spin_μB": 1, "structure": "One Hf lies on a 6-fold site of Al, with 6 O at 1.96 to 2.19 Å. One Mg lies on a 6-fold site of Al, with 6 O at 1.93 to 2.12 Å. Those two atoms are 3.45 Å apart. Its largest moments, in μB, are 0.62 on Hf."}}, {"method": "HSE06", "charge": -2, "stable_for_fermi_levels_eV": [7.71, 8.11], "net_spin_μB": 0, "structure": "One Hf lies on a 6-fold site of Al, with 6 O at 1.99 to 2.23 Å. One Mg lies on a 6-fold site of Al, with 6 O at 1.93 to 2.10 Å. Those two atoms are 3.40 Å apart. Of the host's other atoms, these have drawn apart: O–Al from 1.97 to 2.79 Å, Al–O from 1.97 to 2.85 Å and Al–O from 1.97 to 2.82 Å.", "energy_eV": {"HSE06": -16553.82}, "of_which_Kumagai_Oba_correction_eV": 0.164, "nearest_atoms": ["Hf 0.01 -1.39 -0.98", "Mg -0.01 1.39 0.98", "O 0.80 2.94 1.82", "O -1.76 1.18 1.83", "O 1.09 -0.01 1.86", "O -0.96 0.29 -0.52", "O -1.04 -3.04 -0.42", "O 1.96 -1.53 -0.41", "O 1.51 1.30 -0.45", "O -0.71 2.72 -0.47", "O 0.75 -0.07 -2.60", "O -1.52 -1.46 -2.60", "O 0.81 -2.73 -2.58", "Al 0.01 -1.40 1.67"], "next_state_found": {"method": "HSE06", "higher_by_eV": {"HSE06": 0.03}, "net_spin_μB": 0, "structure": "One Hf lies on a 6-fold site of Al, with 6 O at 1.99 to 2.24 Å. One Mg lies on a 6-fold site of Al, with 6 O at 1.94 to 2.11 Å. Those two atoms are 3.14 Å apart. Of the host's other atoms, these have drawn apart: O–Al from 1.97 to 2.80 Å, Al–O from 1.97 to 2.82 Å and Al–O from 1.97 to 2.83 Å."}}, {"method": "HSE06", "charge": -3, "stable_for_fermi_levels_eV": null, "net_spin_μB": 1, "structure": "One Mg lies on a 6-fold site of Al, with 6 O at 1.93 to 2.10 Å. One Hf lies on a 6-fold site of Al, with 6 O at 2.05 to 2.29 Å and 1 Al at 2.63 Å. Those two atoms are 3.56 Å apart. Of the host's other atoms, these have drawn together: Al–Al from 3.50 to 2.86 Å. Of the host's other atoms, these have drawn apart: Al–O from 1.97 to 2.78 Å, Al–O from 1.97 to 2.89 Å and Al–O from 1.97 to 2.88 Å. Its largest moments, in μB, are 0.49 on Hf.", "energy_eV": {"HSE06": -16545.445}, "of_which_Kumagai_Oba_correction_eV": 0.675}, {"method": "HSE06", "charge": -4, "stable_for_fermi_levels_eV": null, "net_spin_μB": 0, "structure": "One Hf lies on a 6-fold site of Al, with 6 O at 2.07 to 2.38 Å and 2 Al at 2.56 to 2.63 Å. One Mg lies on a 6-fold site of Al, with 6 O at 1.95 to 2.11 Å. Those two atoms are 2.93 Å apart. Of the host's other atoms, these have drawn together: Al–Al from 3.85 to 2.62 Å. Of the host's other atoms, these have drawn apart: Al–O from 1.97 to 2.57 Å, Al–O from 1.97 to 2.82 Å and Al–O from 1.97 to 2.87 Å.", "energy_eV": {"HSE06": -16536.637}, "of_which_Kumagai_Oba_correction_eV": 1.597}], "search": {"charges_tried": [-4, -3, -2, -1, 0, 1, 2], "r2SCAN_relaxations_in_the_small_cell": 322, "r2SCAN_relaxations_in_the_main_cell": 42, "HSE06_relaxations": 29}, "host_crystal": {"lattice": "relaxed in r²SCAN", "primitive_cell_Å": ["-4.7587 0.0000 0.0000", "2.3794 -4.1212 0.0000", "-2.3794 1.3737 4.3315"], "atoms_Å": ["Al -4.7587 0.0000 1.9243", "Al 0.0000 -2.7474 2.4072", "Al -2.3794 -1.3737 0.2415", "Al -2.3794 -1.3737 4.0901", "O -3.3008 0.0000 3.2487", "O -1.4579 -2.7474 1.0829", "O -3.1083 -2.8586 3.2487", "O -1.6504 0.1112 1.0829", "O -0.7289 -1.2626 3.2487", "O -4.0298 -1.4849 1.0829"], "static_permittivity_in_r2SCAN_xx_yy_zz": [9.3, 9.3, 11.3], "supercells": {"small": {"atoms": 80, "nearest_image_Å": 9.5}, "main": {"atoms": 190, "nearest_image_Å": 12.7, "matrix": [[-2, -3, -1], [0, 2, -1], [3, 0, -1]], "k_point": [0.23, -0.23, -0.25]}, "large": {"atoms": 380, "nearest_image_Å": 16.1}}}, "notes_on_the_results": {"notes_with_values_in_HSE06_unless_they_name_another_method": ["Hf_Al(-2) has more electrons than such parts usually hold, near the conduction band, so some may be the host's own.", "Hf_Al(-3) has a state in which atoms of the host have left their sites to take the further electrons, which isn't counted. It would lie under the more positive charges for a Fermi level above 7.97 eV."]}, "run_times": ["search of many r²SCAN relaxations, four at a time, in the small cell, 10 runs (80 atoms): 348 to 820 s each on 16 vCPUs (AMD EPYC).", "r²SCAN relaxation, in the main cell, 44 runs: 32 to 669 s each on 8 vCPUs (AMD EPYC, Intel Xeon).", "HSE06 band edges, in the primitive cell (10 atoms): 9 s on 32 vCPUs (AMD EPYC).", "r²SCAN band edges, in the primitive cell, 2 runs (10 atoms): 8 to 29 s each on 32 vCPUs (AMD EPYC).", "HSE06 relaxation, in the main cell, 30 runs: 5 to 20 s each on one H100.", "r²SCAN relaxation, in the large cell: 32 s on 32 vCPUs (AMD EPYC).", "r²SCAN relaxation, in the large cell, 4 runs: 6 to 9 s each on one H100.", "PBE0 relaxation, in the main cell, 6 runs: 5 to 15 s each on one H100.", "PBE0 band edges, in the primitive cell (10 atoms): 10 s on 32 vCPUs (AMD EPYC)."]}